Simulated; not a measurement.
{"title": "A matched pair for the selective deposition of HfO₂: Hf(NO₃)₄, with AcOH as the inhibitor, on W(110) and on SiO₂", "precursor": "Hf(NO₃)₄ [tetrakis(nitrato)hafnium]", "inhibitor": "AcOH [acetic acid]", "co-reactant": "H₂O [water]", "series": ["Selective deposition: each precursor, after AcOH [acetic acid], on two surfaces. The first is bare W(110), and the second is amorphous SiO₂ with 4.1 OH per nm²", "Selective deposition: Hf(NO₃)₄ [tetrakis(nitrato)hafnium], after each inhibitor, on two surfaces. The first is bare W(110), and the second is amorphous SiO₂ with 4.1 OH per nm²"], "method": "Plane-wave PAW DFT, on periodic slabs. Learned potentials quenched any glass and proposed the poses and paths, and r²SCAN+rVV10 refined the lowest, so it gives the structures, bond lengths and charges. The other functionals' energies are single points on those structures, with hybrids only where the slab has a gap. A lower pose or path may exist, and only a few sorts of first reaction were searched. On a layer those were up to three sorts at what is left of the surface, and one attack on the inhibitor.", "known_errors": "Such calculations failed our test of whether they predict a measured selectivity. A kinetic rule, which we fixed beforehand, turned their energies into a call of growth on one surface, on the other, or with no selectivity. It was right for 22 of 50 published cases (44%), where always saying “no selectivity” is right for 25. Of the 25 selective cases it got 6 and had 3 backwards, and it called 9 of the other 25 selective. Where all the functionals agreed it was right for 19 of 38. On 24 further cases it got 11, as does that same guess. This tests the slabs, the energies and that rule together, and says nothing of any one energy's accuracy. The simpler comparisons of rates that are given here weren't tested themselves, and neither they nor the methods' agreement should be read as a forecast of whether or where a film grows. Each surface is one small, ideal patch, which is taken to stay as it is. A rate is that of the most reactive site that was found, however scarce, so a face with few such sites can seem as reactive as one with many. Steps, grain boundaries, dirt, later reactions, the precursor's decomposition in the gas and the growth of nuclei are left out, so a ratio of first steps' rates isn't a film's selectivity. This method's transition states missed our check against measurements: r²SCAN+rVV10 put 18 of 19, mostly of small molecules on silicon and metals, lower against the gas than experiments do, and was off by 0.38 eV on average (76% of their mean size, or 3.7 decades in a rate at 250 °C), and rev-vdW-DF2 by 0.30 eV (59%). A second check judged r²SCAN+rVV10's mean errors by pass marks that we fixed beforehand. Its measurements are mostly of small molecules, and its desorptions mostly of weakly bound ones, near 200 K. The 55 free-energy barriers to desorption from metals were 22% off, mostly too high, which passes, but is no better than guessing one value for all (rev-vdW-DF2 was 30% off, mostly too low, and misses). Without Au and Ag r²SCAN+rVV10's error is 32%, which would miss. The 31 on bare oxides and graphite were 18% off, which passes (rev-vdW-DF2 was 29% off, and misses). The 20 prefactors of desorption were 1.5 decades off, mostly too high, which only just passes, but is no better than guessing one value for all. The 16 free-energy barriers to a first reaction on metals were 26% off, mostly too low, which misses (rev-vdW-DF2 was 26% off, mostly too low, and misses). The 14 free-energy barriers to a layer's decomposition on metals were 51% off, mostly too high, which misses, and is no better than guessing one value for all (rev-vdW-DF2 was 50% off, and misses). The worst was four times too high, in a perfect layer that left its fragments no free site, and 3 more layers gave no value. The 10 chances that a precursor reacts at a collision were 4.2 decades off, too high in 8, which misses, and is no better than guessing one value for all (rev-vdW-DF2 was 4.0 decades off, too high in 8, and misses). About half of those references are our estimates from the dose that saturates a face, whereas the calculation is for its best site. The 12 chances that H₂ or CH₄ reacts at a collision with a metal were 1.6 decades off, too high in 12, which passes (rev-vdW-DF2 was 1.0 decades off, too high in 10, and passes). The 43 full layers' densities were 27% off, which misses. On metals the outcome was right for 42 of 43 molecules that react on heating, and 18 of 27 that leave whole, which misses. Another 5 of its slowest cases hadn't ended. No rate was checked for a precursor of Mo, Ru or Hf, on a native oxide, or for any precursor on a layer. The SiO₂ slab isn't in its lowest form. The values here count from the slab as it was prepared, unless they say otherwise.", "definitions": "Energies are electronic ones, in eV, with no zero-point term. A binding energy, a top and a reaction energy count from the surface and the molecule apart, and are negative where they lie lower. A reaction's top is its highest saddle, or what stands in for one, and its products may lie higher still. Its barrier is that top above the whole molecule's bound state, as it's given. No barrier was searched between that state and the gas or a path's start, so the desorption barrier is taken as the binding's size. A reaction's values are those of the site where its path was followed, and its product may lie lower at another. A table of the fastest reaction's rates takes each method's own fastest at each temperature. But on a layer each reaction's way in from the gas was followed too, and gives the top where it's the harder step. A layer's loss counts from the intact layer, with any co-reactant apart. It's that of one of the better-held molecules, so a weaker one may go sooner, and the last ones later. A method that has no value for it is given r²SCAN+rVV10's in the fates. Those and the uptakes are a freshly dosed layer's, before any co-reactant. A star marks what is bound to the surface, and ·H a molecule or ligand that has taken up a hydrogen.", "rates": {"about": "Rates are by transition-state theory, from each named method's energies on r²SCAN+rVV10's structures, with a value for each temperature. The spread is the range of the methods' logarithms. rev-vdW-DF2 and optB88-vdW are close kin, so their agreement shows little. Gases are ideal, with their translation, rigid rotation, symmetry number and spin. Calculated vibrations are r²SCAN+rVV10's harmonic ones, of the whole molecule and of the surface's light atoms that it engages. A small imaginary one counts as real, and any under 50 cm⁻¹ is raised to that. Estimated vibrations come from a rule of ours, which turns a gas's rigid motions into soft vibrations and is fitted to calculated ones, so their prefactors are only typical ones. On 919 calculated states, most of them outside that fit, it misses the free energy's thermal part by 12% on average (about 13-fold in a rate at 280 °C), and by far more with bulky ligands, so it's shifted to match a like calculated state where there is one. For a bulky precursor that is bonded or reacting on an insulator's layer, that shift instead comes from fits of ours to how tightly its structure is held, made on about 4,000 calculated states. With each face left out in turn, they miss those states' thermal part by 5% on average (about threefold in a rate at 250 °C). They're less sure in the most crowded states, and at a top that is no saddle. On a conductor's layer the same fits are used, and are less sure, since they were made on insulators. They're corrected there by half of their mean miss on the clean face, for that precursor or else for others. Every site is taken to cover 0.2 nm², to match the calculated one, to ignore its neighbours and to trap each molecule that strikes it while it's empty. Desorption follows from that by detailed balance. “At once” marks a constant over kT/h, about 10¹³ s⁻¹, where this theory fails and no spread is given. A reaction's rate is how fast an unreacted site is converted for good, if that were its only reaction. A product can fall back until its by-product leaves, or until a further step uses it up, which is assumed to take a second. Only the time that a site spends unreacted is counted, so a rate can exceed that step's. A layer's group that leaves as a molecule counts as lost only once it's in the gas. An H atom that splits off an arriving molecule on a metal is assumed not to return. The rate includes the wait for a molecule, so it can't exceed the collisions, and methods that all reach that limit may still differ on the barrier. Tunnelling, other conformers and a weakly bound molecule's free gliding are left out, so the spread isn't the whole error. These are single steps on an ideal face, and not rates of growth.", "celsius": [150, 250, 350], "pressures_Pa": {"precursor": 10, "inhibitor": 100, "co-reactant": 100}}, "surfaces": {"W(110)": {"is": "bare W(110)", "work_function_eV": {"r²SCAN+rVV10": 4.99}}, "SiO₂": {"is": "amorphous SiO₂ with 4.1 OH per nm²", "note": "This is one patch of 1.5 nm² of one glass, whose sites differ from each other and from other patches'. It has strained small rings, and hollows about 5 Å deep.", "slab's_band_edges_from_the_vacuum_eV": {"r²SCAN+rVV10": {"highest_filled": -8.15, "lowest_empty": -1.93}, "HSE06-D3(BJ)": {"highest_filled": -9.09, "lowest_empty": -1.75}}}}, "precursor_on_the_clean_surfaces": {"W(110)": {"doubts": ["Some of these results are doubtful; see the notes after them."], "whole_molecule": "No adsorbed state in which it stays whole is given.", "fastest_reaction_by_r²SCAN+rVV10_at_250_C": {"equation": "Hf(NO₃)₄ → HfN₃O₁₀* + O* + NO*, in which further bonds part too", "doubts": ["Some of these results are doubtful; see the notes after them."], "sort": "scission of its N–O bond", "bader_charge_of_the_gas's_atoms_at_its_end_e": -3.96, "reaction_energy_eV": {"r²SCAN+rVV10": -11.21, "rev-vdW-DF2": -10.42, "optB88-vdW": -10.83, "spread": "0.79 eV (7%)"}, "vibrations": "calculated", "notes_on_the_results": {"doubts": ["No barrier was found on the path to its product, so its rate is an upper limit.", "Bonds other than its own changed too, and the energies include that."]}}, "log10_rate_of_the_fastest_reaction_per_site_per_second": {"r²SCAN+rVV10": [4.1, 4.0, 4.0], "rev-vdW-DF2": [4.1, 4.0, 4.0], "optB88-vdW": [4.1, 4.0, 4.0], "spread": [0.0, 0.0, 0.0]}, "notes_on_the_results": {"doubts": ["No bound state of the whole molecule was found, as the poses that DFT relaxed reacted.", "The search for poses also met a reacted state (Hf(NO₃)₄ → HfN₃O₇* + NO* + O* + O* + O* + O*) at about -26.1 eV in r²SCAN+rVV10, below the bound molecule and every product on the surface that is given. No path to it is given, so the molecule may be held more firmly than these values and rates suggest."]}}, "SiO₂": {"cell": "1.45 nm², 101 atoms before the gas, 1×1 k-points and 540 eV", "whole_molecule": {"held_by": "1 bond between its Hf and the face's O and 2 hydrogen bonds between its O and the face's H", "shortest_distances_Å": {"its Hf to the face's O": 2.3, "its O to the face's H": 1.88}, "its_most_stretched_bond": "Hf–O, by 8%", "bader_charge_of_the_bound_molecule_e": -0.08, "binding_energy_eV": {"r²SCAN+rVV10": -1.58, "rev-vdW-DF2": -1.32, "optB88-vdW": -1.7, "HSE06-D3(BJ)": -1.44, "ωB97M-V": -1.6, "spread": "0.38 eV (24%)"}, "vibrations": "calculated", "desorption": {"log10_prefactor_per_second_at_250_C": 20.7, "log10_rate_constant_per_second": {"r²SCAN+rVV10": [3.1, 6.4, 8.7], "rev-vdW-DF2": [6.2, 9.0, 10.8], "optB88-vdW": [1.6, 5.3, 7.7], "HSE06-D3(BJ)": [4.7, 7.8, 9.8], "ωB97M-V": [2.8, 6.3, 8.6], "spread": [3.7, 3.1]}}}, "fastest_reaction_by_r²SCAN+rVV10_at_250_C": {"equation": "O–H* + Hf(NO₃)₄ → O–Hf(NO₃)₃* + HNO₃", "sort": "exchange of its NO₃ with the face's O–H", "lengths_at_its_top_Å": {"O–H, parting": 0.97, "H–O, forming": 2.13, "Hf–O, forming": 2.3}, "barrier_eV": {"r²SCAN+rVV10": 1.09, "rev-vdW-DF2": 1.07, "optB88-vdW": 1.18, "HSE06-D3(BJ)": 1.09, "ωB97M-V": 1.05, "spread": "0.13 eV (12%)"}, "top_eV": {"r²SCAN+rVV10": -0.49, "rev-vdW-DF2": -0.25, "optB88-vdW": -0.52, "HSE06-D3(BJ)": -0.35, "ωB97M-V": -0.55, "spread": "0.30 eV (61%)"}, "reaction_energy_with_the_by_product_in_the_gas_eV": {"r²SCAN+rVV10": -0.33, "rev-vdW-DF2": -0.19, "optB88-vdW": -0.35, "HSE06-D3(BJ)": -0.32, "ωB97M-V": -0.33, "spread": "0.16 eV (48%)"}, "the_same_with_the_product_settled_to_a_lower_form_which_the_rates_do_not_use_eV": {"r²SCAN+rVV10": -0.5, "rev-vdW-DF2": -0.39, "optB88-vdW": -0.57, "HSE06-D3(BJ)": -0.51, "ωB97M-V": -0.5, "spread": "0.18 eV (36%)"}, "desorption_barrier_of_the_by_product_eV": {"r²SCAN+rVV10": 0.69, "rev-vdW-DF2": 0.54, "optB88-vdW": 0.64, "HSE06-D3(BJ)": 0.54, "ωB97M-V": 0.65, "spread": "0.15 eV (22%)"}, "vibrations": "calculated", "log10_prefactor_per_second_at_250_C": 14.6}, "log10_rate_of_the_fastest_reaction_per_site_per_second": {"r²SCAN+rVV10": [1.3, 1.4, 0.9], "rev-vdW-DF2": [-0.6, -0.9, -1.2], "optB88-vdW": [0.1, 1.6, 1.0], "HSE06-D3(BJ)": [0.6, 0.1, -0.3], "ωB97M-V": [1.8, 2.0, 1.3], "spread": [2.4, 2.9, 2.5]}}}, "inhibitor_on_the_clean_surfaces": {"W(110)": {"doubts": ["Some of these results are doubtful; see the notes after them."], "whole_molecule": {"held_by": "1 bond between its C and the face's W and 3 bonds between its O and the face's W", "shortest_distances_Å": {"its C to the face's W": 2.2, "its O to the face's W": 2.11}, "its_most_stretched_bond": "C–O, by 21%", "bader_charge_of_the_bound_molecule_e": -1.06, "binding_energy_eV": {"r²SCAN+rVV10": -2.12, "rev-vdW-DF2": -1.82, "optB88-vdW": -1.83, "spread": "0.30 eV (14%)"}, "vibrations": "calculated", "desorption": {"log10_prefactor_per_second_at_250_C": 18.9, "log10_rate_constant_per_second": {"r²SCAN+rVV10": [-5.9, -1.2, 2.0], "rev-vdW-DF2": [-2.4, 1.7, 4.5], "optB88-vdW": [-2.5, 1.6, 4.4], "spread": [3.5, 2.9, 2.5]}}}, "fastest_reaction_by_r²SCAN+rVV10_at_250_C": {"equation": "AcOH → OAc* + H*, by O–H scission", "sort": "scission of its O–H bond", "lengths_at_its_top_Å": {"O–H, parting": 1.28}, "bader_charge_of_the_gas's_atoms_at_its_end_e": -1.18, "reaction_energy_eV": {"r²SCAN+rVV10": -3.07, "rev-vdW-DF2": -2.72, "optB88-vdW": -2.76, "spread": "0.35 eV (11%)"}, "vibrations": "calculated and estimated", "log10_prefactor_per_second_at_250_C": 15.1}, "other_reactions": [{"equation": "AcOH → C₂H₃O₂* + H*, by C–H scission", "doubts": ["Some of these results are doubtful; see the notes after them."], "r²SCAN+rVV10": {"reaction_energy_eV": -2.24}, "notes_on_the_results": {"doubts": ["Its reaction energy is that of a lower form of the product, to which no way was calculated."]}}], "notes_on_the_results": {"doubts": ["The bound molecule has a bond far longer than in the gas (C–O, by 21%), so it's only loosely called whole."]}}, "SiO₂": {"cell": "1.45 nm², 101 atoms before the gas, 1×1 k-points and 540 eV", "whole_molecule": {"held_by": "2 hydrogen bonds between its O and the face's H and 1 hydrogen bond between its H and the face's O", "shortest_distances_Å": {"its O to the face's H": 1.74, "its H to the face's O": 1.82}, "bader_charge_of_the_bound_molecule_e": 0.03, "binding_energy_eV": {"r²SCAN+rVV10": -1.1, "rev-vdW-DF2": -1.05, "optB88-vdW": -1.18, "HSE06-D3(BJ)": -1.12, "ωB97M-V": -1.06, "spread": "0.13 eV (12%)"}, "vibrations": "calculated", "desorption": {"log10_prefactor_per_second_at_250_C": 17.8, "log10_rate_constant_per_second": {"r²SCAN+rVV10": [5.9, 8.2, 9.7], "rev-vdW-DF2": [6.5, 8.7, 10.1], "optB88-vdW": [4.9, 7.4, 9.0], "HSE06-D3(BJ)": [5.7, 8.0, 9.6], "ωB97M-V": [6.4, 8.6, 10.0], "spread": [1.6, 1.3, 1.1]}}}, "fastest_reaction_by_r²SCAN+rVV10_at_250_C": {"equation": "OH* + AcOH → OAc* + H₂O", "sort": "condensation of its O–H with the face's O–H group", "lengths_at_its_top_Å": {"O–H, parting": 1.17, "Si–O, parting": 1.78, "H–O, forming": 1.22, "Si–O, forming": 1.84}, "reaction_energy_with_the_by_product_in_the_gas_eV": {"r²SCAN+rVV10": 0.02, "rev-vdW-DF2": 0.08, "optB88-vdW": -0.01, "HSE06-D3(BJ)": 0.03, "ωB97M-V": -0.02, "spread": "0.10 eV"}, "the_same_with_the_product_settled_to_a_lower_form_which_the_rates_do_not_use_eV": {"r²SCAN+rVV10": -0.14, "rev-vdW-DF2": -0.14, "optB88-vdW": -0.2, "HSE06-D3(BJ)": -0.17, "ωB97M-V": -0.16, "spread": "0.06 eV (43%)"}, "desorption_barrier_of_the_by_product_eV": {"r²SCAN+rVV10": 0.55, "rev-vdW-DF2": 0.53, "optB88-vdW": 0.59, "HSE06-D3(BJ)": 0.54, "ωB97M-V": 0.48, "spread": "0.11 eV (20%)"}, "vibrations": "calculated", "log10_prefactor_per_second_at_250_C": 12.2}, "other_reactions": [{"equation": "AcOH → OAc* + H*, by O–H scission, opening one of the face's Si–O bonds", "doubts": ["Its top is the highest structure on the lowest way through all that DFT's search calculated, and may be no true saddle.", "Some of these results are doubtful; see the notes after them."], "r²SCAN+rVV10": {"reaction_energy_eV": -0.92}, "notes_on_the_results": {"doubts": ["At 250 °C its product mostly falls back.", "Its top has no imaginary vibration among the atoms that were moved, so it's very flat, or needs more of the face to move."]}}]}}, "inhibitor_layers": {"W(110)": {"molecules_in_the_cell": 11, "molecules_per_nm2": 7.4, "height_Å": 4.7, "bonds_to_the_face": {"O–W": {"for_each_molecule": 1.9, "mean_Å": 2.08}}, "share_of_the_face_hidden_from_above": 0.98, "widest_opening_from_above_Å": 0.5, "widest_opening_with_one_missing_Å": 0.9, "energy_of_adding_the_first_eV": {"r²SCAN+rVV10": -2.27, "rev-vdW-DF2": -2.1, "optB88-vdW": -2.2, "spread": "0.17 eV (7%)"}, "loss_by_heat": {"equation": "C₂H₃O₂* → C₂H₃O* + O*", "doubts": ["An acid's layer on a metal may also decompose by C–H scission, which wasn't searched, and so may go far sooner than this.", "Some of these results are doubtful; see the notes after them."], "top_eV": {"r²SCAN+rVV10": 2.2, "rev-vdW-DF2": 2.13, "optB88-vdW": 2.17, "spread": "0.07 eV (3%)"}, "reaction_energy_eV": {"r²SCAN+rVV10": 2.0, "rev-vdW-DF2": 1.94, "optB88-vdW": 1.96, "spread": "0.06 eV (3%)"}, "vibrations": "calculated and estimated", "log10_rate_of_crossing_its_top_per_molecule_per_second": {"r²SCAN+rVV10": [-12.4, -7.5, -4.1], "rev-vdW-DF2": [-11.5, -6.8, -3.5], "optB88-vdW": [-12.0, -7.2, -3.9], "spread": [0.9, 0.7, 0.6]}, "notes_on_the_results": {"doubts": ["By r²SCAN+rVV10 at 250 °C its product mostly falls back, so its rate of crossing is an upper limit on its decomposing by this path.", "In C₂H₃O₂* → C₂H₃O* + O* nothing was followed to the gas. Its products lie where the path ended, which may be far above their lowest places. So the molecule may decompose nearly as fast as it crosses that top.", "The layer is crowded, in that its weakest molecule gains 1.5 eV less than a lone one in r²SCAN+rVV10. Any one molecule's loss can relieve that, so a fast loss may only thin the layer."]}}, "loss_by_H₂O": {"equation": "C₂H₃O₂* + H₂O → AcOH + OH*", "doubts": ["Some of these results are doubtful; see the notes after them."], "top_eV": {"r²SCAN+rVV10": 1.99, "rev-vdW-DF2": 2.13, "optB88-vdW": 2.13, "spread": "0.14 eV (7%)"}, "reaction_energy_with_the_by_product_in_the_gas_eV": {"r²SCAN+rVV10": 1.15, "optB88-vdW": 1.14}, "the_same_with_the_product_settled_to_a_lower_form_which_the_rates_do_not_use_eV": {"r²SCAN+rVV10": 0.74, "rev-vdW-DF2": 0.55, "optB88-vdW": 0.64, "spread": "0.19 eV (26%)"}, "vibrations": "calculated", "log10_rate_per_molecule_per_second": {"r²SCAN+rVV10": [-23.5, -18.8, -15.6], "rev-vdW-DF2": [-25.2, -20.2, -16.8], "optB88-vdW": [-25.2, -20.1, -16.7], "spread": [1.7, 1.4, 1.2]}, "notes_on_the_results": {"doubts": ["Its saddle is DFT's version of a proposed path's top, and wasn't joined to the reactants and the product, so a higher one may lie on the way.", "The layer is crowded, in that its weakest molecule gains 1.5 eV less than a lone one in r²SCAN+rVV10. Any one molecule's loss can relieve that, so a fast loss may only thin the layer."]}}}, "SiO₂": {"form": "a layer of C₂H₃O₂ from AcOH, held by O–Si bonds, in place of some of the face's OH (AcOH + OH* → C₂H₃O₂* + H₂O)", "molecules_in_the_cell": 5, "molecules_per_nm2": 3.4, "height_Å": 2.2, "bonds_to_the_face": {"O–Si": {"for_each_molecule": 1.0, "mean_Å": 1.65}}, "hydrogen_bonds": {"the face's O–H to its O": {"for_each_molecule": 0.2, "mean_Å": 1.73}}, "share_of_the_face_hidden_from_above": 0.6, "widest_opening_from_above_Å": 4.5, "widest_opening_with_one_missing_Å": 7.0, "face's_protons_left_in_the_cell": {"O–H": 1}, "energy_of_adding_the_first_eV": {"r²SCAN+rVV10": -0.14, "rev-vdW-DF2": -0.14, "optB88-vdW": -0.2, "HSE06-D3(BJ)": -0.17, "ωB97M-V": -0.16, "spread": "0.06 eV (43%)"}, "loss_by_heat": {"equation": "C₂H₃O₂* + H* → AcOH", "doubts": ["Some of these results are doubtful; see the notes after them."], "top_eV": {"r²SCAN+rVV10": 1.04, "rev-vdW-DF2": 0.92, "optB88-vdW": 0.96, "ωB97M-V": 1.04}, "reaction_energy_with_the_by_product_in_the_gas_eV": {"r²SCAN+rVV10": 1.58, "rev-vdW-DF2": 1.35, "optB88-vdW": 1.54, "HSE06-D3(BJ)": 1.57, "ωB97M-V": 1.6, "spread": "0.25 eV (16%)"}, "vibrations": "calculated", "log10_rate_per_molecule_per_second": {"r²SCAN+rVV10": [0.2, 3.3, 5.2], "rev-vdW-DF2": [2.6, 4.8, 6.3], "optB88-vdW": [0.8, 3.9, 5.8], "HSE06-D3(BJ)": [0.0, 2.8], "ωB97M-V": [0.0, 3.3, 5.2]}, "notes_on_the_results": {"doubts": ["The step C₂H₃O₂* + H* → AcOH uses up a cell's 1 remaining acidic H, so by itself it can take at most 1 of its 5 molecules, and only thins the layer.", "The layer is crowded, in that its weakest molecule gains 0.3 eV less than a lone one in r²SCAN+rVV10. Any one molecule's loss can relieve that, so a fast loss may only thin the layer."]}}, "loss_by_H₂O": {"equation": "C₂H₃O₂* + H₂O → AcOH + OH*", "doubts": ["Some of these results are doubtful; see the notes after them."], "top_eV": {"r²SCAN+rVV10": -0.09, "rev-vdW-DF2": -0.03, "optB88-vdW": -0.02, "HSE06-D3(BJ)": 0.04, "ωB97M-V": 0.1, "spread": "0.19 eV"}, "reaction_energy_with_the_by_product_in_the_gas_eV": {"r²SCAN+rVV10": 0.1, "rev-vdW-DF2": 0.1, "optB88-vdW": 0.23, "HSE06-D3(BJ)": 0.15, "ωB97M-V": 0.18, "spread": "0.13 eV (130%)"}, "vibrations": "calculated", "log10_rate_per_molecule_per_second": {"r²SCAN+rVV10": [2.2, 2.0, 1.9], "rev-vdW-DF2": [1.5, 1.4, 1.3], "optB88-vdW": [1.3, 1.3, 1.2], "HSE06-D3(BJ)": [0.7, 0.7, 0.8], "ωB97M-V": [-0.1, 0.1, 0.3], "spread": [2.3, 1.9, 1.6]}, "notes_on_the_results": {"doubts": ["One of its bonds parts where no saddle was located, so its saddle is that of another stage.", "The layer is crowded, in that its weakest molecule gains 0.3 eV less than a lone one in r²SCAN+rVV10. Any one molecule's loss can relieve that, so a fast loss may only thin the layer."]}}}}, "precursor_on_a_full_layer": {"W(110)": {"cell": "1.48 nm², with 161 atoms in the slab and its layer, 2×2 k-points and a cutoff of 540 eV", "doubts": ["Some of these results are doubtful; see the notes after them."], "whole_molecule": {"held_by": "the charge that it has traded with the surface, with no bond or hydrogen bond, going by distances", "shortest_distances_Å": {"its O to an inhibitor's H": 2.51}, "height_of_its_Hf_above_the_undisturbed_layer's_highest_heavy_atom_Å": 4.1, "bader_charge_of_the_bound_molecule_e": -0.49, "binding_energy_eV": {"r²SCAN+rVV10": -0.93, "rev-vdW-DF2": -0.89}, "vibrations": "estimated", "desorption": {"log10_prefactor_per_second_at_250_C": 17.7, "log10_rate_constant_per_second": {"r²SCAN+rVV10": [7.9, 9.8, 11.0], "rev-vdW-DF2": [8.3, 10.1, 11.3], "optB88-vdW": [5.6, 7.9, 9.4], "spread": [2.7, 2.2, 1.9]}}}, "fastest_reaction_by_r²SCAN+rVV10_at_250_C": {"doubts": ["Some of these results are doubtful; see the notes after them."], "sort": "scission of its N–O bond", "barrier_eV": {"r²SCAN+rVV10": 1.49, "rev-vdW-DF2": 1.92, "optB88-vdW": 1.8, "spread": "0.43 eV (29%)"}, "reaction_energy_eV": {"r²SCAN+rVV10": -2.77, "rev-vdW-DF2": -2.08, "optB88-vdW": -2.51, "spread": "0.69 eV (25%)"}, "vibrations": "estimated", "log10_prefactor_per_second_at_250_C": 9.7, "notes_on_the_results": {"doubts": ["A constrained structure stands in for its transition state, so its rate is rough.", "Its top is a structure with the precursor's bonds to the surface held as at the start of the learned potential's path, which was the highest point on its way in. That top, and so the barrier, are those of getting in between the inhibitors, and not of the change in bonds.", "The search moved inhibitors by up to 2.1 Å across the face, and the energies include that. No barrier to those moves was calculated, so the layer may block more than this shows.", "Other bonds changed too, or an inhibitor was pushed up, and the energies include that."]}}, "log10_rate_of_the_fastest_reaction_per_site_per_second": {"r²SCAN+rVV10": [-10.7, -9.5, -8.6], "rev-vdW-DF2": [-16.3, -14.0, -12.4], "optB88-vdW": [-12.0, -10.5, -9.5], "spread": [5.6, 4.5, 3.8]}, "notes_on_the_results": {"doubts": ["The bound precursor is partly or wholly an ion, with no bond to the face or the layer. Such ions repel, so this binding holds only for about one to a cell, and doesn't show that they would fill the sites. No hybrid checked that transfer of charge, which semilocal functionals tend to overstate."]}}, "SiO₂": {"note": "These take the layer as given, though r²SCAN+rVV10 doesn't show it to stay at 150 or 250 or 350 °C.", "cell": "1.45 nm², with 126 atoms in the slab and its layer, 1×1 k-points and a cutoff of 540 eV", "whole_molecule": {"held_by": "bonding of its Hf to an inhibitor's O", "shortest_distances_Å": {"its Hf to an inhibitor's O": 2.16}, "height_of_its_Hf_above_the_undisturbed_layer's_highest_heavy_atom_Å": 0.5, "bader_charge_of_the_bound_molecule_e": -0.12, "binding_energy_eV": {"r²SCAN+rVV10": -1.52, "rev-vdW-DF2": -1.26, "optB88-vdW": -1.59, "HSE06-D3(BJ)": -1.32, "ωB97M-V": -1.55, "spread": "0.33 eV (22%)"}, "vibrations": "estimated", "desorption": {"log10_prefactor_per_second_at_250_C": 18.9, "log10_rate_constant_per_second": {"r²SCAN+rVV10": [2.2, 5.4, 7.6], "rev-vdW-DF2": [5.3, 8.0, 9.7], "optB88-vdW": [1.4, 4.8, 7.1], "HSE06-D3(BJ)": [7.4, 9.2], "ωB97M-V": [1.9, 5.2, 7.4]}}}, "fastest_reaction_by_r²SCAN+rVV10_at_250_C": {"equation": "O–H* + Hf(NO₃)₄ → O–Hf(NO₃)₃* + HNO₃", "sort": "exchange of its NO₃ with the face's O–H", "lengths_at_its_top_Å": {"O–H, parting": 1.16, "H–O, forming": 1.25, "Hf–O, forming": 2.29}, "barrier_eV": {"r²SCAN+rVV10": 1.63, "rev-vdW-DF2": 1.7, "optB88-vdW": 1.68, "HSE06-D3(BJ)": 1.81, "ωB97M-V": 1.66, "spread": "0.18 eV (11%)"}, "reaction_energy_with_the_by_product_in_the_gas_eV": {"r²SCAN+rVV10": -0.02, "rev-vdW-DF2": 0.11, "optB88-vdW": -0.17, "HSE06-D3(BJ)": 0.17, "ωB97M-V": -0.07, "spread": "0.34 eV"}, "desorption_barrier_of_the_by_product_eV": "The products lie under 0.1 eV higher apart than where the path ended, which may be a strained state.", "vibrations": "calculated and estimated", "log10_prefactor_per_second_at_250_C": 11.5}, "log10_rate_of_the_fastest_reaction_per_site_per_second": {"r²SCAN+rVV10": [-7.5, -5.1, -4.8], "rev-vdW-DF2": [-9.6, -8.4, -7.5], "optB88-vdW": [-7.9, -4.9, -4.5], "HSE06-D3(BJ)": [-10.3, -8.9, -7.9], "ωB97M-V": [-7.3, -4.8]}, "other_reactions": [{"equation": "[C₂H₃O₂]* + Hf(NO₃)₄ → NO₃* + [C₂H₃O₂]Hf(NO₃)₃, where the inhibitor's group is in square brackets", "doubts": ["Some of these results are doubtful; see the notes after them."], "r²SCAN+rVV10": {"reaction_energy_with_the_by_product_in_the_gas_eV": 0.12}, "notes_on_the_results": {"doubts": ["Its saddle is so flat that the precursor's and the reacting atoms' vibrations show no unstable mode, so it may be only a shoulder.", "The surface without what leaves was built afresh from the undisturbed layer, which gave a lower form than the search's own. No path to that form was searched."]}}]}}, "precursor_on_a_layer_with_one_molecule_missing": {"W(110)": {"cell": "1.48 nm², with 154 atoms in the slab and its layer, 2×2 k-points and a cutoff of 540 eV", "doubts": ["Some of these results are doubtful; see the notes after them."], "not_searched": ["The products of an attack at the O that anchors the inhibitor, with a ligand going to the face's W didn't keep their bonds as DFT relaxed them."], "whole_molecule": {"held_by": "the charge that it has traded with the surface, with no bond or hydrogen bond, going by distances", "shortest_distances_Å": {"its O to an inhibitor's H": 2.48}, "height_of_its_Hf_above_the_undisturbed_layer's_highest_heavy_atom_Å": 3.9, "bader_charge_of_the_bound_molecule_e": -0.56, "binding_energy_eV": {"r²SCAN+rVV10": -1.07, "rev-vdW-DF2": -1.04, "optB88-vdW": -1.27, "spread": "0.23 eV (21%)"}, "vibrations": "estimated", "desorption": {"log10_prefactor_per_second_at_250_C": 17.7, "log10_rate_constant_per_second": {"r²SCAN+rVV10": [6.2, 8.4, 9.9], "rev-vdW-DF2": [6.6, 8.7, 10.1], "optB88-vdW": [3.9, 6.5, 8.3], "spread": [2.7, 2.2, 1.8]}}}, "fastest_reaction_by_r²SCAN+rVV10_at_250_C": {"equation": "Hf(NO₃)₄ → HfN₄O₁₂*, with its ring open, where the product has changes beyond this equation (1 O parted from the Hf)", "doubts": ["Some of these results are doubtful; see the notes after them."], "sort": "scission of its N–O bond", "lengths_at_its_top_Å": {"N–O, parting": 1.35}, "barrier_eV": "Its top lies below the bound state that is given.", "top_eV": {"r²SCAN+rVV10": -1.45, "rev-vdW-DF2": -1.01, "optB88-vdW": -1.42, "spread": "0.44 eV (30%)"}, "reaction_energy_eV": {"r²SCAN+rVV10": -2.59, "rev-vdW-DF2": -2.18, "optB88-vdW": -2.66, "spread": "0.48 eV (19%)"}, "vibrations": "estimated", "notes_on_the_results": {"doubts": ["Its saddle wasn't followed down to the reactants and the products.", "The search moved inhibitors by up to 2.0 Å across the face, and the energies include that. No barrier to those moves was calculated, so the layer may block more than this shows."]}}, "log10_rate_of_the_fastest_reaction_per_site_per_second": {"r²SCAN+rVV10": [4.1, 4.0, 4.0], "rev-vdW-DF2": [4.1, 4.0, 1.8], "optB88-vdW": [4.1, 4.0, 4.0], "spread": [0.0, 0.0, 2.2]}, "notes_on_the_results": {"doubts": ["The bound precursor is partly or wholly an ion, with no bond to the face or the layer. Such ions repel, so this binding holds only for about one to a cell, and doesn't show that they would fill the sites. No hybrid checked that transfer of charge, which semilocal functionals tend to overstate."]}}, "SiO₂": {"note": "These take the layer as given, though r²SCAN+rVV10 doesn't show it to stay at 150 or 250 or 350 °C.", "cell": "1.45 nm², with 121 atoms in the slab and its layer, 1×1 k-points and a cutoff of 540 eV", "whole_molecule": {"held_by": "bonding of its Hf to an inhibitor's O and hydrogen bonding of its O to the face's H", "shortest_distances_Å": {"its O to the face's H": 2.22, "its Hf to an inhibitor's O": 2.19}, "height_of_its_Hf_above_the_undisturbed_layer's_highest_heavy_atom_Å": 0.6, "bader_charge_of_the_bound_molecule_e": -0.12, "binding_energy_eV": {"r²SCAN+rVV10": -1.49, "rev-vdW-DF2": -1.21, "optB88-vdW": -1.5, "HSE06-D3(BJ)": -1.24, "ωB97M-V": -1.5, "spread": "0.29 eV (19%)"}, "vibrations": "estimated", "desorption": {"log10_prefactor_per_second_at_250_C": 19.0, "log10_rate_constant_per_second": {"r²SCAN+rVV10": [2.7, 5.9, 8.0], "rev-vdW-DF2": [6.0, 8.6, 10.2], "optB88-vdW": [2.6, 5.8, 7.9], "HSE06-D3(BJ)": [5.6, 8.2, 9.9], "ωB97M-V": [2.6, 5.8, 7.9], "spread": [3.4, 2.8, 2.3]}}}, "fastest_reaction_by_r²SCAN+rVV10_at_250_C": {"equation": "O–H* + Hf(NO₃)₄ → O–Hf(NO₃)₃* + HNO₃", "sort": "exchange of its NO₃ with the face's O–H", "lengths_at_its_top_Å": {"O–H, parting": 1.21, "H–O, forming": 1.2, "Hf–O, forming": 2.12}, "barrier_eV": {"r²SCAN+rVV10": 0.86, "rev-vdW-DF2": 0.81, "optB88-vdW": 0.71, "HSE06-D3(BJ)": 0.76, "ωB97M-V": 0.91, "spread": "0.20 eV (23%)"}, "top_eV": {"r²SCAN+rVV10": -0.63, "rev-vdW-DF2": -0.4, "optB88-vdW": -0.79, "HSE06-D3(BJ)": -0.48, "ωB97M-V": -0.59, "spread": "0.39 eV (62%)"}, "reaction_energy_with_the_by_product_in_the_gas_eV": {"r²SCAN+rVV10": -0.03, "rev-vdW-DF2": -0.04, "optB88-vdW": -0.29, "HSE06-D3(BJ)": -0.17, "ωB97M-V": -0.06, "spread": "0.26 eV"}, "desorption_barrier_of_the_by_product_eV": {"r²SCAN+rVV10": 0.63, "rev-vdW-DF2": 0.39, "optB88-vdW": 0.54, "HSE06-D3(BJ)": 0.35, "ωB97M-V": 0.61, "spread": "0.28 eV (44%)"}, "vibrations": "calculated and estimated", "log10_prefactor_per_second_at_250_C": 12.3}, "log10_rate_of_the_fastest_reaction_per_site_per_second": {"r²SCAN+rVV10": [2.0, 2.9, 2.2], "rev-vdW-DF2": [1.8, 1.0, 0.4], "optB88-vdW": [4.0, 4.0, 3.4], "HSE06-D3(BJ)": [2.9, 1.8, 1.0], "ωB97M-V": [2.2, 2.7, 1.9], "spread": [2.2, 3.0, 3.0]}, "other_reactions": [{"equation": "[C₂H₃O₂]* + Hf(NO₃)₄ → NO₃* + [C₂H₃O₂]Hf(NO₃)₃, where the inhibitor's group is in square brackets", "r²SCAN+rVV10": {"reaction_energy_with_the_by_product_in_the_gas_eV": 0.08}}]}}, "comparison": {"about": "These are calculated steps on ideal slabs, and no forecast of whether or where a film grows, even where the methods agree. A rule that we built on such steps called 22 of 50 published cases of selective deposition rightly (44%), where always saying “no selectivity” gets 25. What follows comes from the same states as the rates above. The precursor's uptake is how often an empty site gains it for at least a second. Where the bound molecule stays that long, every collision is assumed to count, less any that a calculated saddle before that state turns back. Otherwise it's the collisions times the chance of its likeliest reaction that leaves its central atom there. It has a range where a product can fall back or carry that atom off, or where the whole molecule, if it ignored its neighbours, would fill most sites but leaves within a second, as the further step that uses that state up takes a second or no time. Where r²SCAN+rVV10 has a by-product leave within that second, its calculated exit is the further step, and gives no range. By our own criterion the inhibitor stays where a lone molecule takes the layer's form within 100 s at 100 Pa, and then can't return to the gas within a second. A form that loses an H to a metal, or an acidic one to a bare metallic nitride's N or a metal's adsorbed O (whose hop to the metal is assumed), stays instead unless it's over 0.2 eV uphill in free energy, with that H adsorbed or gone as H₂ at 0.1 Pa, and always where we lack the H's energy. The layer is then taken to be complete, unless heat removes one of its molecules, or takes one over the top of a scission on a metal (other than a β hydrogen's), within a second, which may only thin it, and the precursor then has no rate. Nor has it where a form that wouldn't last crosses such a top, or loses one of two fragments other than H, sooner than it returns to the gas. Otherwise, where no form stays the surface is taken to be clean, though a few molecules may still break there, and where only another form does, whose layer wasn't calculated, the precursor has no rate. A layer is full by our own cut-off on what a further molecule gains, and a missing molecule's site is as it was before the inhibitor came. Further bonds, cross-links and reactions of a molecule's leftover ligands are left out, and only a few sorts of loss were searched. A form that has given off a by-product is assumed not to return, though on a hydroxylated oxide it might, by taking a neighbouring OH's proton.", "the_inhibitor's_fate": {"W(110)": {"note": "These leave out a possible way of decomposing, which wasn't searched.", "r²SCAN+rVV10": ["stays", "stays", "stays"], "rev-vdW-DF2": ["stays", "stays", "stays but may not fill its layer"], "optB88-vdW": ["stays", "stays", "stays"]}, "SiO₂": {"r²SCAN+rVV10": ["is thinned by heat", "is thinned by heat", "is thinned by heat"], "rev-vdW-DF2": ["is thinned by heat", "is thinned by heat", "is thinned by heat"], "optB88-vdW": ["is thinned by heat", "is thinned by heat", "is thinned by heat"], "HSE06-D3(BJ)": ["stays", "is thinned by heat", "is thinned by heat"], "ωB97M-V": ["is thinned by heat", "is thinned by heat", "is thinned by heat"]}}, "log10_of_the_precursor's_uptake_on_W(110)_over_that_on_SiO₂": {"without the inhibitor": {"r²SCAN+rVV10": ["0.0 to 1.8", 2.6, 3.2], "rev-vdW-DF2": [4.7, 5.0, 5.2], "optB88-vdW": ["0.0 to 1.5", 2.4, 3.0], "spread": [4.7, 2.6, 2.2]}}, "at_250_C": {"the inhibitor": "By r²SCAN+rVV10, on W(110) the inhibitor stays, and on SiO₂ it is thinned by heat. On W(110) the layer may decompose far sooner than calculated, by a scission that wasn't searched. On SiO₂ heat removes a better-held molecule of the layer in about 10^-3 s (C₂H₃O₂* + H* → AcOH, +1.6 eV), but that uses up the acidic H, and so only thins it. What that leaves can differ from the calculated gap. On SiO₂ H₂O removes a better-held molecule of the layer in very roughly 10^-2 s (C₂H₃O₂* + H₂O → AcOH + OH*, +0.1 eV). What that leaves can differ from the calculated gap.", "without the inhibitor": "By r²SCAN+rVV10, on W(110) the precursor is taken up by reacting (Hf(NO₃)₄ → HfN₃O₁₀* + O* + NO*, in which further bonds part too), at about 10^4 s⁻¹. On W(110) DFT didn't search for a barrier on the way to that path's start, so the rate may be too high. On SiO₂ the precursor is taken up by reacting (O–H* + Hf(NO₃)₄ → O–Hf(NO₃)₃* + HNO₃), at about 10^1 s⁻¹. Its calculated uptake is at least tenfold faster on W(110) by all 3 methods. It's over 1 s⁻¹ on both by r²SCAN+rVV10 and optB88-vdW."}}}